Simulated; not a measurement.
{"formula": "Sc2Ni3", "space_group": "Cmce", "property": "relaxed structure and formation energy", "method": {"name": "r²SCAN", "program": "dft", "known_error": "On alloys and other crystals with few anions or none in our tests, it missed measured formation enthalpies by 0.05 eV per atom and volumes by 1.5% on average. Its competing phases and elements may have used any of our builds. Put on one zero, their energies agreed within 0.13 meV per atom in nine of ten, but about one magnetic run in fifty ended in another state."}, "notes": ["A learned potential took the relaxation's first steps, and DFT finished it. No distortion of lower symmetry was looked for, except any that an order of spins or orbitals brings, so the crystal may be unstable against one.", "The hull is built from a list of measured and predicted phases of these elements, in the same method. Most of those were relaxed by a learned potential and then loosely by DFT, which in a few left the potential's cell as it was.", "In our tests the cohesive energies of 22 transition metals missed by 0.4 eV per atom on average, and a compound carries its elements' errors in proportion.", "The states at the Fermi level are averaged over about 0.1 eV.", "A label such as Ni1 counts that element's sites, in the structure's order.", "The formation energy is relative to hcp Sc (ferromagnetic in r²SCAN, unlike the real metal; the moments lower that metal by about 40 meV per Sc atom) and ferromagnetic fcc Ni.", "Our list of phases has no other structure of this formula, so none was compared."], "values": {"formation_energy_eV_per_atom": -0.428, "energy_above_hull_meV_per_atom": 51, "cohesive_energy_eV_per_atom": 4.83, "band_gap_eV": 0.0, "states_at_fermi_level_per_eV_per_atom": 0.62, "unenhanced_sommerfeld_coefficient_mJ_per_K2_per_mol_of_atoms": 1.46, "density_g_per_cm3": 5.91, "volume_Å3_per_atom": 14.94, "magnetic_order": "none", "dimensions_of_bonding": 3, "is_polar": false, "nearest_neighbours_Å": {"Ni–Ni": 2.34, "Sc–Ni": 2.61}, "neighbours": {"Sc": "10 Ni at 2.61 to 3.21 Å and 5 Sc (1 at 3.01, 2 at 3.21 and 2 at 3.32 Å)", "Ni1": "4 Ni at 2.34 Å and 8 Sc (4 at 2.89, 2 at 2.94 and 2 at 3.21 Å) [icosahedron]", "Ni2": "4 Ni (2 at 2.34 and 2 at 2.46 Å) and 6 Sc (2 at 2.61, 2 at 2.74 and 2 at 2.83 Å)"}, "lowest_mixture_of_other_formulas": [{"formula": "ScNi2", "space_group": "Fd-3m", "share_of_atoms": 0.6, "formation_energy_eV_per_atom": -0.488, "structure_is_from": "the Materials Project"}, {"formula": "ScNi", "space_group": "Pm-3m", "share_of_atoms": 0.4, "formation_energy_eV_per_atom": -0.466, "structure_is_from": "the Materials Project"}], "energy_above_that_mixture_meV_per_atom": 51}, "structure": {"cell": {"a": 4.929, "b": 8.386, "c": 7.227}, "sites": [["Sc", "8f", 0, 0.1594, 0.4043], ["Ni", "4a", 0, 0, 0], ["Ni", "8e", 0.25, 0.4001, 0.25]], "relaxed_in": "r²SCAN", "before_relaxation": {"source": "a calculated one from the Alexandria database", "space_group": "Cmce", "cell": {"a": 4.966, "b": 8.45, "c": 7.294}, "sites": [["Sc", "8f", 0, 0.1587, 0.4043], ["Ni", "4a", 0, 0, 0], ["Ni", "8e", 0.25, 0.3988, 0.25]]}}, "notes_on_the_results": {"notes": ["The relaxed crystal is itself among the listed phases, one from Alexandria.", "No lower state came from starting with parallel or opposed spins."]}, "run_times": {"relaxation_and_ground_state": ["The learned potential PET-OMat, first guess at the structure, which DFT may not use (10 atoms): 13 s on 4 vCPUs (AMD EPYC).", "r²SCAN single point, 8 runs (10 atoms): from 7 s (240 k-points, light settings) to 27 s (600 k-points) on 4 vCPUs, summing to 2.2 min.", "r²SCAN single point, 5 runs (spin-polarised, light settings): from 9 s (10 atoms, 245 k-points) to 42 s (20 atoms, 128 k-points) on 16 vCPUs (AMD EPYC), summing to 2.0 min.", "r²SCAN relaxation (10 atoms, 288 k-points, 6 steps): 17 s on 4 vCPUs (Intel Xeon 6975P-C).", "r²SCAN single point with band energies (10 atoms, 288 k-points, bands at 254 k-points): 21 s on 4 vCPUs (AMD EPYC 9R45).", "Together these used 44 vCPU-minutes."]}}